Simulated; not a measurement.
{"formula": "BiMoO4", "space_group": "Pnc2", "property": "band gap and magnetic moments under pressure", "method": {"name": "r²SCAN+U (U = 2.7 eV on Mo), from cells of slightly less and more volume with the shape and atoms relaxed, at 0 K", "program": "dft", "known_error": "In our tests of r²SCAN on nine mostly stiff crystals without moments, the gap's dE/d ln V was on average 1.0 eV from the measured one and its dE/dP 7 meV per GPa, though a soft crystal's error per GPa can be many times that, and those tests say nothing of a magnet's slopes."}, "notes": ["The slopes leave out spin–orbit coupling, which can change them.", "The remaining notes are on the crystal's structure and ground state.", "The gap in r²SCAN+U may be too narrow, but a U on Mo or W can also open a gap in a crystal that is really a metal.", "r²SCAN+U can choose the wrong magnetic order, or give one to a crystal that really has none.", "A U can give moments to a compound with one d electron that really has none, as it does the metal SrVO₃, and VO₂, whose ions really pair."], "caution": "Some of these results are doubtful; see the notes after them.", "values": {"gap_slope_with_pressure_meV_per_GPa": -8.1, "gap_slope_with_log_volume_eV": 0.86, "least_direct_gap_slope_with_log_volume_eV": 0.5, "log_moment_slope_with_log_volume": 0.11, "hydrostatic_bulk_modulus_GPa": 106}, "structure": {"cell": {"a": 5.202, "b": 5.437, "c": 5.565}, "sites": [["Bi", "2a", 0, 0, 0], ["Mo", "2b", 0.5, 0, 0.442], ["O", "4c", 0.2126, 0.1602, 0.3287], ["O", "4c", 0.3231, 0.7165, 0.1565]], "relaxed_in": "r²SCAN+U (U = 2.7 eV on Mo)", "starting_structure": "a calculated one from the Alexandria database"}, "ground_state": {"method": "r²SCAN+U", "program": "dft", "energy_above_hull_meV_per_atom": 75, "band_gap_eV": 0.94, "band_gap_with_spin_orbit_eV": 0.81, "magnetic_order": "antiferromagnetic"}, "notes_on_the_results": {"notes": ["With 2% less and more volume (steps of 0.02 in ln V), and the shape and atoms relaxed, in the same magnetic order, the pressure changes by +2.31 and −1.92 GPa, which is a bulk modulus of 106 GPa. Each 1% of volume changes a by 0.23%, b by 0.13% and c by 0.64%.", "The r²SCAN+U gap changes by −18 meV when squeezed and by +16 meV when stretched, so dE/d ln V is 0.86 eV and dE/dP is −8.1 meV per GPa.", "The least direct gap changes by −12 meV when squeezed and by +8 meV when stretched, so its dE/d ln V is 0.50 eV and its dE/dP is −4.7 meV per GPa.", "The integral of the spin density's size, which is 0.18 μB per atom, changes by −0.26% when squeezed and by +0.18% when stretched, so d ln m/d ln V is 0.11.", "A slope of under 1 eV in the volume is within the method's error, so even its sign is unsure.", "The remaining notes are on the crystal's structure and ground state.", "In its magnetic order, a distortion strains the crystal by up to 0.2% and shifts atoms by up to 0.01 Å, which is averaged out in the structure that is given."]}, "run_times": {"this_property": ["r²SCAN+U relaxation in a fixed cell, 7 runs (24 atoms, 128 k-points, spin-polarised): from 41 s (2 steps) to 1.9 min (7 steps) on 16 vCPUs (AMD EPYC), summing to 9.7 min.", "r²SCAN+U single point with band energies, 3 runs (24 atoms, 128 k-points, spin-polarised): from 28 s (bands at 33 k-points) to 41 s (bands at 52 k-points) on 16 vCPUs (AMD EPYC), summing to 1.7 min.", "Together these used 3.0 vCPU-hours."]}}